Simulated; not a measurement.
{"formula": "Na4Sc3PaSe8", "space_group": "R-3m", "property": "band gap", "method": {"name": "HSE06, without phonons or spin–orbit coupling", "program": "dft", "known_error": "In our tests HSE06 left no gap in two magnets that are measured to have one of about 1 eV or more."}, "notes": ["The calculation keeps the crystal's symmetry, so it could miss a gap that needs orbitals or charges to order, or atoms to pair.", "The remaining notes are on the crystal's structure and ground state.", "Few compounds of Pa have been made, so a missing competing phase is likelier than usual.", "A partly filled 5f shell has several states in r²SCAN, and a calculation can end in one that is up to 0.1 eV per atom above the lowest, with another gap and another ranking of the magnetic orders.", "r²SCAN can give a metal moments that are too large, or that the real one lacks, and can choose the wrong order."], "caution": "Some of these results are doubtful; see the notes after them.", "structure": {"cell": {"a": 7.985, "c": 20.776}, "sites": [["Na", "3a", 0, 0, 0], ["Na", "9e", 0.5, 0, 0], ["Sc", "9d", 0.5, 0, 0.5], ["Pa", "3b", 0, 0, 0.5], ["Se", "6c", 0, 0, 0.2394], ["Se", "18h", 0.1609, 0.8391, 0.0908]], "relaxed_in": "r²SCAN", "starting_structure": "a calculated one from the Alexandria database"}, "values": {"band_gap_eV": 0.0}, "ground_state": {"method": "r²SCAN", "program": "dft", "energy_above_hull_meV_per_atom": 22, "band_gap_eV": 0.0, "band_gap_with_spin_orbit_eV": 0.0, "magnetic_order": "antiferromagnetic"}, "notes_on_the_results": {"notes": ["HSE06's state is the lower of two that were found with the d or f orbitals filled differently, by 10 meV per atom.", "The remaining notes are on the crystal's structure and ground state.", "The ground state's moments on protactinium are the spins alone, without the orbital moments that spin–orbit coupling brings. The real moments on protactinium, and their order, may be quite different, or they may vanish.", "The ground state's Fermi level lies about 0.5 eV above a gap of about 1.7 eV, with 4 electrons between them for every 32 atoms. r²SCAN puts the filled 5f levels of protactinium too high and the empty ones too low, which can close a gap.", "Spin–orbit coupling takes the ground state's density of states at the Fermi level from 0.52 to 0.65 per eV per atom."]}, "run_times": {"this_property": ["HSE06 single point with band energies, 2 runs (32 atoms, 15 k-points, bands at 11 k-points, spin-polarised): 30 to 34 min each on 32 vCPUs (Intel Xeon).", "PBEsol+U single point, 3 runs (32 atoms, 4 k-points, spin-polarised): 34 to 88 s each on 4 vCPUs (Intel Xeon), summing to 3.2 min.", "PBEsol+U single point (32 atoms, 4 k-points, spin-polarised): 2.8 min on 16 vCPUs (Intel Xeon).", "PBEsol+U search for the lowest filling of the orbitals (32 atoms, 4 k-points, spin-polarised, light settings): 6.7 min on 4 vCPUs (Intel Xeon).", "Together these used 36 vCPU-hours."]}}